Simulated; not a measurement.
{"formula": "HfGeO4", "space_group": "I4_1/amd", "property": "relaxed structure and formation energy", "method": {"name": "r²SCAN", "program": "dft", "known_error": "On oxides and halides in our tests, it missed measured formation enthalpies by 0.07 eV per atom and volumes by 1% on average. Its competing phases and elements may have used one too. Put on one zero, their energies agreed within 0.13 meV per atom in nine of ten, but about one magnetic run in fifty ended in another state."}, "notes": ["A learned potential took the relaxation's first steps, and DFT finished it. No distortion of lower symmetry was looked for, except any that an order of spins or orbitals brings, so the crystal may be unstable against one.", "The values with spin–orbit coupling rest on a further run, with no atom moved. All the others leave it out.", "The hull is built from a list of measured and predicted phases of these elements, in the same method. Most of those were relaxed by a learned potential and then loosely by DFT, which in a few left the potential's cell as it was.", "In our tests the cohesive energies of 22 transition metals missed by 0.4 eV per atom on average, and a compound carries its elements' errors in proportion.", "The formation energy is relative to hcp Hf, diamond Ge and O₂ molecules.", "The gap in r²SCAN is typically 20 to 30% too narrow, by our tests."], "values": {"formation_energy_eV_per_atom": -2.808, "energy_above_hull_meV_per_atom": 20, "cohesive_energy_eV_per_atom": 6.41, "band_gap_eV": 5.06, "gap_is_direct": true, "least_direct_gap_eV": 5.06, "density_g_per_cm3": 7.52, "volume_Å3_per_atom": 11.6, "magnetic_order": "none", "formation_energy_with_spin_orbit_eV_per_atom": -2.804, "band_gap_with_spin_orbit_eV": 5.06, "least_direct_gap_with_spin_orbit_eV": 5.06, "dimensions_of_bonding": 3, "is_polar": false, "nearest_neighbours_Å": {"Ge–O": 1.74, "Hf–O": 2.11}, "neighbours": {"Hf": "8 O (4 at 2.11 and 4 at 2.29 Å)", "Ge": "4 O at 1.74 Å [GeO₄ tetrahedron, angles 92 to 119°]", "O": "1 Ge at 1.74 Å and 2 Hf at 2.11 and 2.29 Å"}, "shortest_distances_of_other_pairs_Å": {"Hf–Ge": 3.13, "Hf–Hf": 3.68, "Ge–Ge": 3.68}, "lowest_mixture_of_other_formulas": [{"formula": "GeO2", "space_group": "P4_2/mnm", "share_of_atoms": 0.5, "formation_energy_eV_per_atom": -1.818, "structure_is_from": "the Materials Project"}, {"formula": "HfO2", "space_group": "P2_1/c", "share_of_atoms": 0.5, "formation_energy_eV_per_atom": -3.802, "structure_is_from": "the Materials Project"}], "energy_above_that_mixture_meV_per_atom": 2}, "measured": ["Measured on HfGeO4 (I41/a): volume 10.34 Å³/atom (diffraction)."], "structure": {"origin_choice": 2, "cell": {"a": 6.671, "c": 6.258}, "sites": [["Hf", "4a", 0, 0.75, 0.125], ["Ge", "4b", 0, 0.25, 0.375], ["O", "16h", 0, 0.0624, 0.1814]], "relaxed_in": "r²SCAN", "before_relaxation": {"source": "a calculated one from the Open Quantum Materials Database", "space_group": "I4_1/amd", "origin_choice": 2, "cell": {"a": 6.642, "c": 6.261}, "sites": [["Hf", "4a", 0, 0.75, 0.125], ["Ge", "4b", 0, 0.25, 0.375], ["O", "16h", 0, 0.0617, 0.18]]}}, "notes_on_the_results": {"notes": ["Through its 8 O, Hf shares edges with 4 Hf and 2 Ge, and corners with 4 Ge. Through its 4 O, Ge shares edges with 2 Hf, and corners with 4 Hf.", "The crystal lies 20 meV per atom above another structure of this formula, a measured one (COD 1001684) in space group I4_1/a. That structure has a formation energy of −2.828 eV per atom and 10.3 Å³ per atom, and is listed with 12 atoms in its primitive cell. On its own mesh of k-points, that structure's gap is 5.0 eV in r²SCAN.", "The relaxed crystal is itself among the listed phases, one built by analogy with a form of HfSiO₄.", "No moments survive from a start with parallel spins.", "The band gap is direct, at Γ."]}, "run_times": {"relaxation_and_ground_state": ["The learned potential PET-MAD, first guess at the structure, which DFT may not use (12 atoms): 15 s on 4 vCPUs (AMD EPYC).", "r²SCAN single point, 3 runs (12 atoms): from 5 s (45 k-points) to 8 s (4×4×4 k-mesh, spin-polarised) on 4 vCPUs (AMD EPYC), summing to 20 s.", "r²SCAN relaxation (12 atoms, 4×4×4 k-mesh, 4 steps): 8 s on 4 vCPUs (AMD EPYC).", "r²SCAN single point with band energies, 2 runs (12 atoms, 4×4×4 k-mesh): 5 s (bands at 3 k-points) and 8 s (bands at 50 k-points) on 4 vCPUs (AMD EPYC).", "r²SCAN+SOC single point with band energies (12 atoms, 45 k-points, bands at 9 k-points): 12 s on 4 vCPUs (AMD EPYC).", "Together these used 4.5 vCPU-minutes."]}}